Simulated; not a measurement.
{"formula": "YPdGa", "space_group": "Pnma", "property": "surface energy and work function", "of": {"face": "(1 0 1)", "termination": "YPd, with Y at 0.13 Å beneath it as cut"}, "method": {"name": "r²SCAN on a slab", "program": "dft", "known_error": "In our r²SCAN tests, work functions were 0.2 eV too low on average and up to 0.7 (37 faces of 16 crystals), and five elements' mean surface energies within 21% of measurement; compounds' are untested."}, "notes": ["The surface stress is rough: in our test on one face of a metal, it went from 0.8 to 1.9 N/m with the mesh and the thickness.", "The cut breaks 13.1 Y–Ga (3.15 to 3.21 Å), 13.1 Y–Pd (2.93 to 3.19 Å), 4.4 Pd–Ga (2.59 Å) and 4.4 Y–Y (3.57 Å) bonds per nm², for the two new faces together.", "The slab is bare and stoichiometric. A learned potential (PET-OMat) chose its cut and starting positions, from which r²SCAN relaxed it. A reconstruction may have been missed, and no other thickness was tried."], "caution": "The crystal's structure or ground state is in some doubt; see the notes after the results.", "structure": {"cell": {"a": 6.986, "b": 4.46, "c": 7.548}, "sites": [["Y", "4c", 0.015, 0.25, 0.2018], ["Pd", "4c", 0.2891, 0.25, 0.9085], ["Ga", "4c", 0.1826, 0.25, 0.5796]], "relaxed_in": "r²SCAN", "starting_structure": "a calculated one from the Materials Project", "slab": {"atoms": 36, "thickness_A": 15.4, "surface_cell": {"a": 4.46, "b": 10.28, "gamma": 90.0}}}, "values": {"surface_energy_J_per_m2": 1.16, "work_function_eV": 3.21, "tensile_surface_stress_averaged_over_directions_N_per_m": 1.2, "outer_atoms_move_out_from_slab_middle_A": {"Pd": -0.34, "Y": -0.14}}, "ground_state": {"method": "r²SCAN", "program": "dft", "energy_above_hull_meV_per_atom": 0, "magnetic_order": "none"}, "notes_on_the_results": {"notes": ["The remaining notes are on the crystal's structure and ground state.", "Learned potentials relaxed some other structures of this formula and put them higher, and DFT didn't calculate them, so one may still be lower."]}, "run_times": {"this_property": ["The learned potential PET-OMat, first guess at the structure, which DFT may not use (12 atoms): 10 s on 4 vCPUs (AMD EPYC).", "The learned potential PET-OMat, screening and relaxations of candidate slabs, 3 runs (at most 112 atoms): from 67 s (1 face) to 5.5 min (13 faces) on 16 vCPUs (AMD EPYC), summing to 7.9 min.", "r²SCAN relaxation in a fixed cell, 6 runs (cell with vacuum): from 29 s (24 atoms, 45 k-points, 5 steps) to 1.9 min (48 atoms, 27 k-points, 6 steps) on 16 vCPUs (AMD EPYC), summing to 5.8 min.", "r²SCAN single point, 10 runs: from 24 s (12 atoms, 936 k-points) to 2.6 min (48 atoms, 52 k-points, cell with vacuum) on 16 vCPUs (AMD EPYC), summing to 8.5 min.", "Together these used 5.9 vCPU-hours.", "These runs were for 6 cuts of its faces together."]}}